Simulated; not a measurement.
{"formula": "Na2NbO2(AsO4)", "space_group": "C2/c", "property": "surface energy and band edges", "of": {"face": "(0 0 1)", "termination": "half a plane of O, with O at 0.16 Å, NaOAs at 0.35 Å, Nb at 0.74 Å, 2 O at 0.85 Å, O at 1.52 Å, 2 Na at 1.70 Å, O at 1.87 Å, 2 O at 2.54 Å, Nb at 2.65 Å, NaOAs at 3.04 Å, O at 3.23 Å, 2 O at 3.43 Å and O at 3.62 Å beneath it as cut"}, "method": {"name": "r²SCAN on a slab, with HSE06 for the band edges that are marked so", "program": "dft", "known_error": "In our tests on ten faces, ionisation energies were on average 0.4 eV off in HSE06 and 0.8 in r²SCAN, and up to 1.1 and 1.7 too low (MgO), and seven faces' affinities 0.3 and 0.4 eV off on average, and up to 0.9 and 1.2; the surface energy is untested."}, "notes": ["The band edges are the crystal's own, and leave out the face's states in the gap.", "The cut leaves half of one plane on each side, and a face that ends in a whole plane can have very different values.", "The cut breaks 12.7 Na–O (2.30 to 2.63 Å), 2.5 As–O (1.69 Å) and 2.5 Nb–O (1.99 Å) bonds per nm², for the two new faces together.", "The slab is bare and stoichiometric. A learned potential (PET-OMat) chose its cut and starting positions, from which r²SCAN relaxed it, with its middle held. A reconstruction may have been missed.", "The remaining notes are on the crystal's structure and ground state.", "In a wide-gap oxide of Ti, V, Nb, Ta, Mo or W, the gap in r²SCAN is typically 0 to 15% below the measured edge of absorption, by our tests."], "caution": "Some of these results are doubtful; see the notes after them.", "structure": {"cell": {"a": 14.528, "b": 10.821, "c": 7.299, "beta": 108.58}, "sites": [["Na", "4e", 0, 0.0068, 0.25], ["Na", "4e", 0, 0.456, 0.25], ["Na", "8f", 0.1414, 0.2107, 0.0614], ["Nb", "8f", 0.2104, 0.4989, 0.6124], ["As", "8f", 0.1281, 0.1887, 0.5472], ["O", "8f", 0.0167, 0.1426, 0.5283], ["O", "8f", 0.0991, 0.419, 0.0578], ["O", "8f", 0.1324, 0.3433, 0.5048], ["O", "8f", 0.1615, 0.1188, 0.3706], ["O", "8f", 0.2039, 0.1581, 0.7756], ["O", "8f", 0.2392, 0.4496, 0.8743]], "relaxed_in": "r²SCAN", "starting_structure": "a measured one from the Crystallography Open Database", "slab": {"atoms": 120, "thickness_A": 20.8, "surface_cell": {"a": 9.06, "b": 9.06, "gamma": 106.6}}}, "values": {"surface_energy_J_per_m2": 0.77, "ionisation_energy_eV": 7.84, "electron_affinity_eV": 4.01, "ionisation_energy_hse06_eV": 8.73, "electron_affinity_hse06_eV": 3.73, "gap_at_face_eV": 3.33, "filled_surface_states_above_valence_top_eV": 0.51, "tensile_surface_stress_averaged_over_directions_N_per_m": 0.3, "outer_atoms_move_out_from_slab_middle_A": {"O": -0.15}}, "ground_state": {"method": "r²SCAN", "program": "dft", "energy_above_hull_meV_per_atom": 0, "magnetic_order": "none"}, "notes_on_the_results": {"notes": ["Relaxing forms new As–O bonds of 1.76 Å in place of severed ones.", "It moves O atoms by up to 2.0 Å, so the values are of a face that has rearranged, and may no longer end as it was cut.", "Another cut of this face gives 0.69 J/m², as the mean of its two sides."]}, "run_times": {"this_property": ["The learned potential PET-OMat, first guess at the structure, which DFT may not use (40 atoms): 14 s on 4 vCPUs (AMD EPYC).", "The learned potential PET-OMat, screening and relaxations of candidate slabs, 4 runs: from 3.1 min (at most 128 atoms, 1 face) to 26 min (at most 128 atoms, 13 faces) on 16 vCPUs (AMD EPYC), summing to 43 min.", "r²SCAN relaxation in a fixed cell, 8 runs (cell with vacuum): from 32 s (80 atoms, 6 k-points, 8 steps) to 2.2 min (120 atoms, 6 k-points, 5 steps) on 16 vCPUs, summing to 7.9 min.", "r²SCAN single point, 18 runs: from 8 s (40 atoms, 24 k-points) to 5.0 min (120 atoms, 36 k-points, cell with vacuum) on 16 vCPUs, summing to 17 min.", "r²SCAN single point with band energies, 4 runs (120 atoms, cell with vacuum): from 57 s (9 k-points, bands at 17 k-points) to 2.0 min (9 k-points, bands at 14 k-points) on 16 vCPUs (AMD EPYC), summing to 6.0 min.", "r²SCAN single point with band energies, 2 runs (40 atoms, 12 k-points, bands at 1 k-point): 14 to 16 s each on 4 vCPUs (Intel Xeon).", "HSE06 single point with band energies (40 atoms, 12 k-points, bands at 1 k-point): 21 s on 16 vCPUs (AMD EPYC).", "HSE06 single point, 4 runs (80 atoms, 4 k-points, cell with vacuum): 94 s to 6.4 min each on 16 vCPUs, summing to 11 min.", "Together these used 23 vCPU-hours.", "These runs were for 4 cuts of its faces together."]}}